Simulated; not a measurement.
{"property": "XPS core-level shifts at a defect", "host": "monoclinic ZrO₂", "formula": "ZrO2", "space_group": "P2_1/c", "defect": "Sb on a site of Zr", "symbol": "Sb_Zr(-1)", "charge": -1, "series": ["Core-level shifts of Sb in monoclinic ZrO₂", "Core-level shifts of the host's atoms around a guest on a site of Zr in monoclinic ZrO₂"], "method": "Every value is calculated by DFT, and not measured, in the plane-wave PAW program VASP 6.6.1. The cell has 144 sites, on a lattice from r²SCAN in our DFT code, with one mean-value k-point, a cutoff of 410 eV and the PAW files O, Sb_d_GW and Zr_sv. The start is the lowest state of this charge in an earlier search of many sites, shapes and spins, in r²SCAN and HSE06. Its relaxation is in the meta-GGA r²SCAN, as a closed shell. That state's bonds, charges and core levels are used to choose at most three atoms, within 5.5 Å of the defect. On that structure, r²SCAN, the screened hybrid HSE06 and the GGA PBEsol give each one's binding energy as the difference of two total energies (ΔSCF), without and with a whole core hole. Its electron leaves the cell, the valence electrons relax, and the atoms and the other core electrons are held. The hole has no spin, and there is no spin–orbit coupling. Such an energy holds a constant of the PAW file, so only its shift is given, from a reference in the same supercell. Our own code aligns each cell with the perfect one by its far atoms' core levels, and takes out the potential of a charged defect's images, as Kumagai and Oba's point charges (Phys. Rev. B 89, 195205) in the crystal's calculated static permittivity. Bader charges are from critic2, with the smooth valence density summed in the whole density's basins, so they can differ from all-electron ones. The warm-ups start from neutral atoms' density, which in a charged cell draws a harmless warning from VASP's mixer (BRMIX).", "definitions": "A positive shift is to a higher binding energy. It's that between two peaks of one sample, with one Fermi level, in the limit of few defects. A defect that moves the Fermi level also moves all the peaks together, which isn't counted. A charged defect's own potential is counted, with no screening by free carriers or by a nearby defect of the other sign. The initial-state part is from the Kohn–Sham core level in the ground state, and the screening part is the rest, which is negative where the electrons screen the hole better than at the reference. The final state is the one that an SCF with a closed shell reached, and there are no satellites, widths or intensities. Few atoms lie beside a dilute defect, so a shift doesn't show that its peak could be seen. A small v is a vacancy.", "lab_check": "This method missed its lab check, whose mark was a mean miss of 25%. On 36 shifts of a host's atom with one or two known bonds changed, r²SCAN's mean miss was 0.63 eV, or 56% of the measured shifts' mean size (59% in HSE06 and 52% in PBEsol). Of the 34 that were measured at 0.3 eV or more, it gave 33 the right sign and 1 almost no shift, but it gave the smaller shift of Si–H in silicon the wrong sign. All are lines of O, C, Si, Ge or As, so no metal's line was checked, and none was measured at a lone defect in a bulk crystal. They are of the same bond at a surface, at an interface or in a film, where its strain, screening and charge differ. Our shift was too large in 13 of the 14 where our defect was charged (mostly O–H), and too small in 15 of the 22 where it was neutral. On 6 shifts between two forms of a guest, mostly in heavily doped or implanted samples, r²SCAN's mean miss was 2.55 eV (89%), with every sign right. Most of that miss is from two shifts in SiO₂ between forms of opposite charge, which it made about 2.5 times too large.", "known_error": "In our tests in r²SCAN, a cell about twice as large moved 35 shifts at 16 charged defects by a mean 0.02 eV (1.5% of their mean size) and at most 0.08, and 12 shifts at 6 neutral ones by a mean 0.04 eV (6%) and at most 0.15, at a deep defect in silicon. A cutoff of 600 eV with harder PAW files for the light elements moved 20 shifts by a mean 0.01 eV (0.7%). Like atoms' core levels in the perfect cells differ by up to 0.04 eV, and mostly by under 0.01, so a shift of under 0.1 eV means little. Searching 47 defects again, with three times the random moves, found a state that was over 0.1 eV lower at 5 of their 154 stable charges (3%), all in oxides.", "lines": [{"line": "Sb 3d", "atom": "Sb1", "which": "the defect's own Sb", "neighbours_in_r²SCAN": "7 O at 2.04 to 2.60 Å", "Bader_charge_in_r²SCAN_e": 2.07, "against": "the line of Sb_Zr(+1) in the same crystal", "shift_eV": {"r²SCAN": -1.87, "HSE06": -1.88, "PBEsol": -1.66}, "agreement_between_methods": "The three methods agree on the sign. They span 0.22 eV, or 12% of their mean size.", "parts_in_r²SCAN_eV": {"initial_state": -1.98, "screening": 0.11}, "alignment_and_images_included_in_r²SCAN_eV": -0.3, "reference_sites_in_r²SCAN": [{"neighbours": "6 O at 1.96 to 2.10 Å", "Bader_charge_e": 3.01}]}, {"line": "O 1s", "atom": "O4", "which": "the O whose bonds the defect changes most, or one of several such, which is on or near a site of its own, 2.1 Å from the nearest part of the defect", "neighbours_in_r²SCAN": "2 Zr at 2.08 to 2.11 Å and 1 Sb at 2.09 Å", "Bader_charge_in_r²SCAN_e": -1.32, "against": "the line of O on the same kind of site in the perfect crystal", "shift_eV": {"r²SCAN": 0.01, "HSE06": -0.01, "PBEsol": -0.02}, "shift_from_the_mean_line_of_all_its_sites_eV": {"r²SCAN": -0.22, "HSE06": -0.26, "PBEsol": -0.24}, "agreement_between_methods": "The three methods agree that it's within 0.1 eV of zero. They span 0.03 eV.", "parts_in_r²SCAN_eV": {"initial_state": 0.1, "screening": -0.09}, "alignment_and_images_included_in_r²SCAN_eV": -0.16, "reference_sites_in_r²SCAN": [{"share": 0.5, "neighbours": "4 Zr at 2.15 to 2.27 Å", "Bader_charge_e": -1.36, "shift_from_the_mean_eV": 0.22}, {"is_this_atom's": true, "share": 0.5, "neighbours": "3 Zr at 2.05 to 2.16 Å", "Bader_charge_e": -1.3, "shift_from_the_mean_eV": -0.22}]}, {"line": "O 1s", "atom": "O8", "which": "of the O at and around the defect, the one with the largest initial-state shift, which is on or near a site of its own, 2.6 Å from the nearest part of the defect", "neighbours_in_r²SCAN": "3 Zr at 2.12 to 2.20 Å and 1 Sb at 2.60 Å", "Bader_charge_in_r²SCAN_e": -1.33, "against": "the line of O on the same kind of site in the perfect crystal", "shift_eV": {"r²SCAN": -0.67, "HSE06": -0.71, "PBEsol": -0.61}, "shift_from_the_mean_line_of_all_its_sites_eV": {"r²SCAN": -0.44, "HSE06": -0.46, "PBEsol": -0.39}, "agreement_between_methods": "The three methods agree on the sign. They span 0.10 eV, or 15% of their mean size.", "parts_in_r²SCAN_eV": {"initial_state": -0.52, "screening": -0.15}, "alignment_and_images_included_in_r²SCAN_eV": -0.15, "reference_sites_in_r²SCAN": [{"is_this_atom's": true, "share": 0.5, "neighbours": "4 Zr at 2.15 to 2.27 Å", "Bader_charge_e": -1.36, "shift_from_the_mean_eV": 0.22}, {"share": 0.5, "neighbours": "3 Zr at 2.05 to 2.16 Å", "Bader_charge_e": -1.3, "shift_from_the_mean_eV": -0.22}]}], "structure_in_r²SCAN": {"shape": "One Sb lies on a 7-fold site of Zr, with 7 O at 2.04 to 2.60 Å.", "largest_force_eV_per_Å": 0.03, "triplet_above_the_closed_shell_at_this_structure_and_k_point_eV": 2.85, "nearest_and_most_shifted_atoms": {"columns": "atom, x, y and z (Å from the defect's middle), Bader charge (e), and initial-state shift (eV; O 1s, Sb 3d and Zr 3d) from its own site in the perfect crystal, or for one of the defect's own atoms from its reference", "rows": ["Sb1 0.000 0.000 0.000 +2.07 -1.98", "O2 1.727 1.069 0.239 -1.31 +0.10", "O3 1.040 -1.580 -0.795 -1.32 -0.02", "O4 0.636 -0.683 1.874 -1.32 +0.10", "O5 -1.857 -1.215 1.048 -1.34 -0.40", "O6 -1.368 1.680 1.218 -1.33 -0.29", "O7 -0.933 1.640 -1.630 -1.33 -0.49", "O8 -1.406 -1.158 -1.849 -1.33 -0.52", "Zr9 2.381 0.463 2.178 +2.65 -0.13", "Zr10 -0.634 -2.175 2.582 +2.65 -0.17", "Zr11 0.250 -2.170 -2.713 +2.65 -0.22", "Zr12 -2.383 -2.578 -0.484 +2.66 -0.20", "Zr13 -2.833 0.446 2.146 +2.66 -0.22", "Zr14 -2.414 2.615 -0.494 +2.66 -0.21", "O15 1.125 1.948 2.845 -1.31 -0.11", "O16 1.990 1.964 -2.407 -1.31 -0.12", "Zr17 -1.969 0.448 -3.112 +2.65 -0.24", "Zr18 -0.609 3.080 2.563 +2.65 -0.25", "Zr19 0.242 3.048 -2.704 +2.66 -0.24", "O20 -3.271 1.890 -2.373 -1.30 -0.32"]}, "references": {"Sb_Zr(+1)": "One Sb lies on a 7-fold site of Zr, with 6 O at 1.96 to 2.10 Å."}, "primitive_cell_Å": ["5.1534 0.0000 -0.0098", "0.0000 5.2249 0.0000", "-0.8617 0.0000 5.2606"], "supercell_matrix": [[-1, -2, -1], [1, -2, 1], [-2, 1, 1]], "nearest_image_Å": 12.5}, "run_times": ["r²SCAN relaxation in VASP, with core levels and a triplet's single point, 2 runs (144 atoms): 1,270 to 2,020 s each on 16 vCPUs (AMD EPYC).", "r²SCAN relaxation of the perfect cell in VASP, with core levels and Bader charges (144 atoms): 405 s on 16 vCPUs (AMD EPYC).", "r²SCAN single point in VASP, and its Bader charges in critic2, 3 runs (144 atoms): 226 to 312 s each on 16 vCPUs (AMD EPYC).", "r²SCAN single points without a core hole and with each, in VASP, from a semilocal warm-up, 3 runs (144 atoms): 469 to 674 s each on 16 vCPUs (AMD EPYC).", "HSE06 single point without a core hole, in VASP, from a semilocal warm-up, 3 runs (144 atoms): 1,096 to 1,368 s each on 16 vCPUs (AMD EPYC, Intel Xeon).", "HSE06 single point with a core hole, in VASP, from a semilocal warm-up, 6 runs (144 atoms): 1,145 to 1,647 s each on 16 vCPUs (AMD EPYC, Intel Xeon).", "PBEsol single points without a core hole and with each, in VASP, from a semilocal warm-up, 3 runs (144 atoms): 286 to 761 s each on 16 vCPUs (AMD EPYC, Intel Xeon).", "PBEsol single point without a core hole, in VASP, from a semilocal warm-up (144 atoms): 140 s on 16 vCPUs (AMD EPYC)."]}